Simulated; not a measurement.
{"formula": "HfFeSi", "space_group": "Pnma", "property": "magnetocrystalline anisotropy and orbital moments", "method": {"name": "r²SCAN with spin–orbit coupling, in the projected form, by second variation, summed by tetrahedra, without the spins' canting", "program": "dft", "known_error": "On 20 ferromagnetic metals in our tests, given their measured structures and orders, it had the measured easy direction for 16 and the anisotropy constant within a factor of two for 10, but another order can reverse its sign. r²SCAN has no unique form for spins that can tilt. On 60 random magnets with small cells, in the DFT code but with smearing, older PAW data and coarser k-meshes, the spin–orbit part in its multicollinear form, which we trust less, differed from the projected form's by a median of 21%, and had the other sign for 6."}, "notes": ["These values belong to the calculated collinear order, which may well not be the real one, and another order would have others.", "The anisotropy field is 2K/M, the magnetic hardness is √(K/μ₀M²), and the bound on the energy product is for a coercivity as large as that field.", "With so heavy an element, second variation can be a third off a self-consistent result.", "The anisotropy is for 0 K, and includes the dipolar energy. We haven't tested the orbital moments against measurements.", "The remaining notes are on the crystal's structure and ground state.", "r²SCAN can give a metal moments that are too large, or that the real one lacks, and can choose the wrong order."], "structure": {"cell": {"a": 6.523, "b": 3.618, "c": 7.575}, "sites": [["Hf", "4c", -0.0339, 0.25, 0.1757], ["Fe", "4c", 0.3687, 0.25, 0.9398], ["Si", "4c", 0.236, 0.25, 0.6265]], "relaxed_in": "r²SCAN", "starting_structure": "a calculated one from the Materials Project"}, "values": {"anisotropy_constant_MJ_per_m3": 1.14, "anisotropy_energy_meV_per_magnetic_atom": 0.32, "easy_axis": "b", "hard_axis": "c", "direction_is_clear_of_the_k_point_error": true, "anisotropy_field_T": 5.5, "magnetic_hardness_parameter": 2.3, "bound_on_the_energy_product_kJ_per_m3": 54, "spin_magnetisation_T": 0.52, "orbital_moments_μB": {"spins along b": {"Hf": -0.032, "Fe": 0.099, "Si": -0.003}, "spins along a": {"Hf": -0.031, "Fe": 0.092, "Si": -0.001}}}, "ground_state": {"method": "r²SCAN", "program": "dft", "energy_above_hull_meV_per_atom": 0, "magnetic_order": "ferromagnetic"}, "notes_on_the_results": {"notes": ["Spin–orbit coupling is added to the collinear state by second variation. In r²SCAN the spin moments within atomic spheres are Hf −0.08, Fe 2.24 μB.", "The easiest direction is b. Spins along a cost 0.319 meV per magnetic atom more, and along c, the hardest, 0.338. The barrier between the first two is K = 1.14 MJ/m³, to within about 0.04 from the k-points and how they are summed.", "In meV per magnetic atom, the energy along a less that along b is made of +0.310 from spin–orbit coupling in second variation with smearing, −0.001 from removing the smearing and +0.010 from the dipolar fields between the atoms (without a sample's shape). Half the change in each element's spin–orbit energy is Hf +0.184, Fe +0.130, Si −0.001. That splits what two elements cause together equally between them, and would add up to the first part if second order were exact.", "Orbital moments are means over a site's atoms, projected on orthogonalised (Löwdin) atomic orbitals, in second variation, and positive where parallel to the atom's spin.", "The dipolar part is summed over the spin density of the run without spin–orbit coupling. It leaves out each atom's field on itself, taking an atom to be all the points that lie nearest to it. With touching spheres as the atoms, it would be +0.011 meV per magnetic atom, in place of +0.010.", "In its projected form, r²SCAN sees the spin density only along the direction that is being tested, so a tilt of the spins away from that direction has no exchange field. Symmetry lets the spins cant when they lie along some of these directions. The projected form leaves out the energy of that canting, which can exceed the whole anisotropy, and reverse its sign.", "The finest k-mesh has 2,000 points. The directions' energies are summed on it by tetrahedra, which have no smearing but converge more slowly with the k-mesh. The density, the spin and orbital moments and the elements' shares have a Gaussian smearing of 0.1 eV. The PAW data and the cutoff, of 561 eV, are the defaults of the DFT code."]}, "run_times": {"this_property": ["r²SCAN single point (12 atoms, 250 k-points, spin-polarised): 28 s on 8 vCPUs (Intel Xeon).", "NumPy and SciPy, dipolar sum over the spin density: 4 s on 8 vCPUs (Intel Xeon).", "r²SCAN single point with force-theorem magnetic anisotropy, continued from the converged state (12 atoms, 250 k-points, 2,000-point k-mesh for the non-self-consistent bands, spin-polarised): 3.9 min on 8 vCPUs (Intel Xeon).", "Together these used 36 vCPU-minutes."]}}